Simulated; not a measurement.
{"formula": "Na2B4O7", "space_group": "P-1", "property": "relaxed structure and ground state", "method": {"name": "LAK", "program": "VASP 6.6.1", "in_general": "The crystal is relaxed with density functional theory in VASP, a plane-wave PAW code, using LAK, a meta-GGA functional, with spin. DFT starts from a learned potential's guess (PET-MAD or PET-OMat) where that lies near the starting structure, and from the starting structure too where the guess goes far. A few collinear magnetic orders are tried wherever a moment survives, and the relaxation keeps the starting symmetry unless such an order lowers it. All this is at 0 K, for perfectly ordered crystals, without zero-point energy, spin–orbit coupling, a Hubbard U or long-range dispersion forces. VASP gives the energies, forces and stresses, and our own optimiser moves the atoms and the cell, with the stress corrected for the finite cutoff."}, "structure": {"cell": {"a": 6.498, "b": 8.576, "c": 10.402, "alpha": 93.28, "beta": 94.82, "gamma": 90.5}, "sites": [["Na", "2i", 0.0326, 0.0406, 0.2659], ["Na", "2i", 0.0542, 0.5802, 0.6433], ["Na", "2i", 0.3241, 0.1571, 0.4814], ["Na", "2i", 0.3906, 0.3736, 0.8854], ["B", "2i", 0.1127, 0.3234, 0.0769], ["B", "2i", 0.1535, 0.7383, 0.0929], ["B", "2i", 0.1724, 0.7801, 0.4785], ["B", "2i", 0.2473, 0.7408, 0.8685], ["B", "2i", 0.3449, 0.554, 0.3712], ["B", "2i", 0.3835, 0.8133, 0.3011], ["B", "2i", 0.4317, 0.3221, 0.2312], ["B", "2i", 0.4469, 0.9505, 0.7818], ["O", "2i", 0.026, 0.823, 0.5508], ["O", "2i", 0.0224, 0.7092, 0.8357], ["O", "2i", 0.0515, 0.3077, 0.9447], ["O", "2i", 0.1885, 0.8031, 0.2148], ["O", "2i", 0.1951, 0.613, 0.4485], ["O", "2i", 0.2813, 0.9059, 0.8437], ["O", "2i", 0.3008, 0.7192, 0.0085], ["O", "2i", 0.3102, 0.3681, 0.1109], ["O", "2i", 0.3175, 0.8763, 0.4273], ["O", "2i", 0.3513, 0.3972, 0.3493], ["O", "2i", 0.356, 0.6369, 0.7841], ["O", "2i", 0.4005, 0.1518, 0.2489], ["O", "2i", 0.4499, 0.1007, 0.7447], ["O", "2i", 0.4674, 0.6547, 0.3148]], "relaxed_in": "LAK", "starting_structure": "a measured one from the Crystallography Open Database", "before_relaxation": {"space_group": "P-1", "cell": {"a": 6.549, "b": 8.626, "c": 10.491, "alpha": 93.25, "beta": 94.87, "gamma": 90.84}, "sites": [["Na", "2i", 0.0229, 0.0362, 0.2725], ["Na", "2i", 0.0608, 0.5781, 0.6437], ["Na", "2i", 0.3247, 0.1606, 0.4823], ["Na", "2i", 0.3898, 0.367, 0.8875], ["B", "2i", 0.1079, 0.3192, 0.0778], ["B", "2i", 0.1555, 0.7444, 0.0909], ["B", "2i", 0.1715, 0.7778, 0.4741], ["B", "2i", 0.2507, 0.7399, 0.8685], ["B", "2i", 0.3445, 0.556, 0.3666], ["B", "2i", 0.3817, 0.8155, 0.2994], ["B", "2i", 0.4291, 0.3227, 0.2288], ["B", "2i", 0.4489, 0.9466, 0.7797], ["O", "2i", 0.0253, 0.8189, 0.5449], ["O", "2i", 0.0281, 0.7053, 0.8351], ["O", "2i", 0.049, 0.2966, 0.9473], ["O", "2i", 0.1913, 0.8067, 0.2124], ["O", "2i", 0.1965, 0.6127, 0.4443], ["O", "2i", 0.284, 0.9026, 0.8408], ["O", "2i", 0.3016, 0.7226, 0.008], ["O", "2i", 0.3049, 0.3636, 0.1101], ["O", "2i", 0.3144, 0.8756, 0.4243], ["O", "2i", 0.3513, 0.4007, 0.345], ["O", "2i", 0.3607, 0.6348, 0.7879], ["O", "2i", 0.4005, 0.1544, 0.2497], ["O", "2i", 0.4516, 0.096, 0.7425], ["O", "2i", 0.4653, 0.6584, 0.3116]]}}, "values": {"volume_Å3_per_atom": 11.09, "density_g_per_cm3": 2.32, "formation_energy_eV_per_atom": -2.505, "band_gap_eV": 4.92, "least_direct_gap_eV": 4.97, "magnetic_order": "none"}, "measured": ["Measured at 298 K: a = 6.549 Å, b = 8.626 Å, c = 10.491 Å, α = 93.25°, β = 94.87° and γ = 90.84° (Nishiyasu and Kyono, Journal of Mineralogical and Petrological Sciences, 2023; COD 1570775). The relaxed volume is 2.2% smaller. In the measured cell, the relaxed fractional coordinates put every atom within 0.11 Å of its measured place."], "notes_on_the_results": {"notes": ["Relaxed Na₂B₄O₇: space group P-1, 52 atoms in the primitive cell, 11.09 Å³ per atom, 2.32 g/cm³", "Neighbours: Na1 has 6 O at 2.24 to 2.83 Å [1 more O at 3.34 Å]. Na2 has 6 O at 2.26 to 2.65 Å. Na3 and Na4 have 7 O at 2.28 to 2.93 Å [more O from 3.24 Å]. B1, B2, B3, B5 and B8 have 3 O at 1.30 to 1.46 Å. B4, B6 and B7 have 4 O at 1.43 to 1.50 Å. O1 has 1 B at 1.30 Å and 3 Na (1 at 2.24, 1 at 2.28 and 1 at 2.35 Å). O2, O5, O11 and O12 have 2 B at 1.35 to 1.50 Å (116 to 124° apart) and 2 Na at 2.26 to 2.59 Å. O3, O4, O6 and O7 have 2 B at 1.35 to 1.49 Å (118 to 129° apart) and 1 Na at 2.31 to 2.41 Å. O8 and O14 have 2 B at 1.35 to 1.50 Å (115 to 124° apart) and 2 Na (1 at 2.35 to 2.45 and 1 at 2.83 to 2.93 Å). O9 has 2 B at 1.41 and 1.49 Å (113° apart) and 3 Na (1 at 2.44, 1 at 2.47 and 1 at 2.83 Å). O10 and O13 have 2 B at 1.35 to 1.49 Å (123 to 129° apart) and 2 Na at 2.55 to 2.86 Å. The shortest Na–B distance is 2.65 Å and Na–Na 2.93 Å.", "Formation energy: −2.505 eV per atom, from bcc Na (space group Im-3m), α-rhombohedral B (space group R-3m) and O₂ molecules.", "Magnetism: no moments survive from a start with parallel spins.", "Band gap (LAK): 4.92 eV, indirect, from the zone-boundary point k = (0, 0.5, −0.5) to Γ. The least direct gap is 4.97 eV, at Γ. Here k is in the reciprocal axes of the conventional cell."]}, "run_times": {"this_calculation": ["The learned potential PET-MAD, first guess at the structure, which DFT may not use (52 atoms): 20 s on 4 vCPUs (Intel Xeon).", "VASP, LAK single point, 2 runs (52 atoms): 8.5 min (12 k-points, spin-polarised, light settings) and 11 min (40 k-points) on 16 vCPUs (Intel Xeon).", "The learned potential PET-OMat, finite-difference Hessian to precondition DFT's relaxation (52 atoms): 40 s on 4 vCPUs (AMD EPYC).", "VASP, LAK relaxation (52 atoms, 12 k-points, 5 steps): 17 min on 16 vCPUs (Intel Xeon).", "VASP, LAK single point with band energies (52 atoms, 18 k-points, bands at 109 k-points): 45 min on 16 vCPUs (Intel Xeon).", "Together these used 22 vCPU-hours."]}}